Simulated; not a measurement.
{"formula": "Tl3AcNp2Te6", "space_group": "C2/m", "property": "relaxed structure and formation energy", "method": {"name": "r²SCAN+rVV10", "program": "dft", "known_error": "On compounds of Pa to Cm in our tests, with or without rVV10, it missed over 50 measured formation enthalpies by 0.07 to 0.08 eV per atom and 147 volumes by 2.2% on average."}, "notes": ["A learned potential took the relaxation's first steps, and DFT finished it. No distortion of lower symmetry was looked for, except any that an order of spins or orbitals brings, so the crystal may be unstable against one.", "The hull is built from a list of measured and predicted phases of these elements, in the same method. Most of those were relaxed by a learned potential and then loosely by DFT, which in a few left the potential's cell as it was.", "In our tests the cohesive energies of Th to Cm missed by up to 1 eV per atom.", "Without spin–orbit coupling, which lowers free atoms of Tl, Pb, Bi and Po, the cohesive energy is too high.", "A label such as Tl1 counts that element's sites, in the structure's order.", "The formation energy is relative to hcp Tl, fcc Ac, α-Np and trigonal Te.", "Our list of phases has no other structure of this formula, so none was compared.", "A partly filled 5f shell has several states in r²SCAN, and a calculation can end in one that is up to 0.1 eV per atom above the lowest, with another gap and another ranking of the magnetic orders.", "The moments on neptunium are the spins alone, without the orbital moment, which opposes the spin and is usually as large or larger. The real moments on neptunium, and their order, may be quite different, or they may vanish.", "Actinium and neptunium have no stable isotopes, so this crystal is radioactive.", "With moments on an open 5f shell, the gap in r²SCAN+rVV10 was typically one to two thirds of HSE06's in our tests, both without spin–orbit coupling, which may narrow them.", "r²SCAN+rVV10 can choose the wrong magnetic order, or give one to a crystal that really has none."], "caution": "Some of these results are doubtful; see the notes after them.", "structure": {"cell": {"a": 7.987, "b": 13.84, "c": 8.488, "beta": 108.35}, "sites": [["Tl", "2a", 0, 0, 0], ["Tl", "4g", 0, 0.3372, 0], ["Ac", "2d", 0, 0.5, 0.5], ["Np", "4h", 0, 0.1674, 0.5], ["Te", "4i", 0.2265, 0, 0.7218], ["Te", "8j", 0.2487, 0.327, 0.7261]], "relaxed_in": "r²SCAN+rVV10", "before_relaxation": {"source": "a calculated one from the Alexandria database", "space_group": "C2/m", "cell": {"a": 7.983, "b": 13.812, "c": 8.589, "beta": 108.04}, "sites": [["Tl", "2a", 0, 0, 0], ["Tl", "4g", 0, 0.3375, 0], ["Ac", "2d", 0, 0.5, 0.5], ["Np", "4h", 0, 0.1674, 0.5], ["Te", "4i", 0.2216, 0, 0.7163], ["Te", "8j", 0.249, 0.325, 0.7208]]}}, "values": {"formation_energy_eV_per_atom": -1.117, "energy_above_hull_meV_per_atom": 11, "cohesive_energy_eV_per_atom": 4.1, "band_gap_eV": 0.87, "gap_is_direct": false, "least_direct_gap_eV": 1.13, "density_g_per_cm3": 7.76, "volume_Å3_per_atom": 37.11, "magnetic_order": "ferromagnetic", "kind_of_order_is_decided_in_this_method": false, "net_moment_μB_per_formula_unit": 8.0, "dimensions_of_bonding": 3, "is_polar": false, "nearest_neighbours_Å": {"Np–Te": 3.17, "Ac–Te": 3.3, "Tl–Te": 3.4}, "neighbours": {"Tl1": "6 Te (2 at 3.40 and 4 at 3.50 Å) [TlTe₆ octahedron, angles 82 to 98°]", "Tl2": "6 Te (2 at 3.41, 2 at 3.49 and 2 at 3.50 Å) [TlTe₆ octahedron, angles 82 to 100°]", "Ac": "6 Te (2 at 3.30 and 4 at 3.31 Å) [AcTe₆ octahedron, angles 87 to 93°]", "Np": "6 Te (2 at 3.17, 2 at 3.18 and 2 at 3.19 Å) [NpTe₆ octahedron]", "Te1": "2 Np at 3.17 Å, 1 Ac at 3.30 Å and 3 Tl (1 at 3.40 and 2 at 3.49 Å)", "Te2": "2 Np at 3.18 and 3.19 Å, 1 Ac at 3.31 Å and 3 Tl (1 at 3.41 and 2 at 3.50 Å)"}, "lowest_mixture_of_other_formulas": [{"formula": "TlNpTe2", "space_group": "R-3m", "share_of_atoms": 0.667, "formation_energy_eV_per_atom": -1.017, "structure_is_from": "OQMD"}, {"formula": "TlAc5Te8", "space_group": "I-4", "share_of_atoms": 0.212, "formation_energy_eV_per_atom": -1.781, "structure_is_by_analogy": true}, {"formula": "Tl9AcTe6", "space_group": "I4/m", "share_of_atoms": 0.121, "formation_energy_eV_per_atom": -0.598, "structure_is_by_analogy": true}], "energy_above_that_mixture_meV_per_atom": 11}, "notes_on_the_results": {"notes": ["Through its 6 Te, each Tl shares edges with 6 Tl, 2 Ac and 4 Np, and corners with 2 Ac and 4 Np. Through its 6 Te, Ac shares edges with 6 Tl and 6 Np, and corners with 6 Tl. Through its 6 Te, Np shares edges with 6 Tl, 3 Ac and 3 Np, and corners with 6 Tl.", "The magnetic order is undecided, since the lowest states are too close to rank with confidence.", "The gap depends on the order: in r²SCAN+rVV10 and on the same k-points, another state, with opposed spins and no net moment, has a gap that is 0.25 eV wider.", "The band gap is indirect, from the zone-boundary point k = (0, 0, 0.5) to a point near k = (0.25, 0.97, −0.52). Both edges of the gap belong to the majority spin. The least direct gap within one spin lies at the zone-boundary point k = (0, 0, 0.5). The calculation leaves out spin–orbit coupling, which may narrow or close its gap. In our tests on 202 insulators with thallium, it took 0.15 eV off the gap in the median, and up to 1.0. Here k is in the reciprocal axes of the conventional cell.", "Its bands and formation energy have no values with spin–orbit coupling, since the further runs for that didn't find the crystal's gap again, even without the coupling. In r²SCAN+rVV10 their gaps are 0.72 eV with it and 0.62 eV without it, on their own k-mesh."]}, "run_times": {"relaxation_and_ground_state": ["The learned potential PET-OMat, first guess at the structure, which DFT may not use (12 atoms): 8 s on 4 vCPUs (AMD EPYC).", "r²SCAN+rVV10 single point, 7 runs (12 atoms, spin-polarised): from 1.8 min (16 k-points, light settings) to 4.9 min (24 k-points, light settings) on 4 vCPUs (Intel Xeon), summing to 20 min.", "r²SCAN+rVV10 single point, 11 runs (24 atoms, spin-polarised): from 34 s (9 k-points, light settings) to 30 min (48 k-points) on 16 vCPUs (Intel Xeon), summing to 41 min.", "r²SCAN+rVV10 relaxation, 4 runs (spin-polarised): from 4.6 min (12 atoms, 3×3×3 k-mesh, 8 steps) to 20 min (24 atoms, 12 k-points, 6 steps) on 16 vCPUs (Intel Xeon), summing to 39 min.", "r²SCAN+rVV10 relaxation (24 atoms, 48 k-points, spin-polarised, 2 steps): 22 min on 32 vCPUs (Intel Xeon).", "r²SCAN+rVV10 relaxation, with its SCF unconverged, 2 runs (24 atoms, spin-polarised): 5.6 min (12 k-points) and 6.4 min (48 k-points) on 16 vCPUs (Intel Xeon).", "r²SCAN+rVV10 single point with band energies, 4 runs (12 atoms, spin-polarised): from 75 s (30 k-points, bands at 14 k-points) to 5.8 min (96 k-points, bands at 119 k-points) on 16 vCPUs (Intel Xeon), summing to 15 min.", "r²SCAN+rVV10+SOC single point with band energies, 2 runs (12 atoms, 30 k-points): 32 min (bands at 14 k-points) and 49 min (with a search for the band edges over many further k-points) on 16 vCPUs (Intel Xeon).", "Together these used 63 vCPU-hours."]}}